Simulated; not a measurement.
{"formula": "C6H6ONBr", "space_group": "P2_1", "property": "refractive index and optical absorption", "method": {"name": "r²SCAN+rVV10 by independent particles, moved to HSE06's gap, without excitons, local fields, phonons or spin–orbit coupling", "program": "dft", "known_error": "In our tests on three crystals of molecules or rare-gas atoms the refractive index was 6 to 9% too high, partly because their relaxed cells are denser than the measured ones."}, "notes": ["Local fields, which are strong in a molecule or a molecular ion, would lower the index most along its bonds, and can halve the birefringence, though they hardly changed a carbonate's.", "The onsets rest on HSE06's gap, which is too narrow in such crystals, and leave out excitons, which lower a real edge and so take back much of that error, or reverse it. In our two tests, that gap lay 0.3 and 0.4 eV above the measured edge of absorption.", "Coordinates of k are in the reciprocal axes of the conventional cell.", "The remaining notes are on the crystal's structure and ground state.", "In a crystal of molecules, the gap in r²SCAN+rVV10 was typically 35 to 45% narrower than by G₀W₀ in our tests."], "values": {"refractive_index_at_long_wavelengths": 1.79, "electronic_permittivity": 3.21, "refractive_index_at_589_nm": 1.83, "refractive_index_at_589_nm_by_polarisation": {"at 21° from a": 1.61, "along b": 1.83, "at 21° from c": 2.04}, "birefringence_at_long_wavelengths": 0.389, "birefringence_at_589_nm": 0.432, "abbe_number": 26, "onset_of_direct_absorption_at_1_per_μm_eV": 4.79, "onset_above_band_gap_eV": 0.03, "onset_of_direct_absorption_at_10_per_μm_eV": 4.84, "direct_absorption_at_589_nm_per_μm": 0, "efficiency_of_an_ideal_solar_cell_0.5_μm_thick_by_direct_absorption_percent": 0.0}, "structure": {"cell": {"a": 3.865, "b": 8.901, "c": 9.002, "beta": 90.59}, "sites": [["C", "2a", 0.0235, 0, 0.3482], ["C", "2a", 0.0566, 0.6372, 0.8787], ["C", "2a", 0.1028, 0.5067, 0.7962], ["C", "2a", 0.1839, 0.6509, 0.0367], ["C", "2a", 0.1884, 0.1258, 0.4054], ["C", "2a", 0.2266, 0.2521, 0.3172], ["H", "2a", 0.0062, 0.3994, 0.5856], ["H", "2a", 0.0424, 0.1646, 0.892], ["H", "2a", 0.2393, 0.4123, 0.8448], ["H", "2a", 0.3375, 0.7541, 0.0454], ["H", "2a", 0.359, 0.3515, 0.3582], ["H", "2a", 0.2483, 0.4412, 0.1052], ["O", "2a", 0.3922, 0.5303, 0.0845], ["N", "2a", 0.1066, 0.2574, 0.1778], ["Br", "2a", 0.3631, 0.1228, 0.603]], "relaxed_in": "r²SCAN+rVV10", "starting_structure": "a measured one from the Crystallography Open Database"}, "ground_state": {"method": "r²SCAN+rVV10", "program": "dft", "energy_above_hull_meV_per_atom": 318, "magnetic_order": "none"}, "notes_on_the_results": {"notes": ["Every transition is moved up by 0.88 eV, which makes the least direct gap 4.79 eV, as in HSE06. The band gap in HSE06 is 4.76 eV, and without phonons nothing is absorbed between the two.", "The transition across r²SCAN+rVV10's least direct gap, at a point near k = (0.48, 0.33, −0.5), is weak: its Kane energy 2|p|²/m is 0.33 eV, as a mean over polarisations. The first transition at that point whose mean Kane energy is 1 eV or more lies 0.82 eV higher. But absorption is strong just above that gap, so the transition across the least direct gap doesn't describe the edge.", "The polarisations' onsets lie close together: their spread, from where one reaches 1 per μm to where all do, is 0.08 eV.", "Up to 12 eV, the mean ε₂, smoothed by 0.1 eV, has 7 peaks, of which the lowest in energy and the most prominent are 2.5 at 5.0 eV, 4.0 at 5.7 eV, 2.1 at 7.7 eV and 3.8 at 9.7 eV.", "The remaining notes are on the crystal's structure and ground state.", "Its volume ends 7% smaller than in the measured structure from which it began. The calculation leaves out thermal and zero-point expansion.", "Another structure of this formula, in space group Pbca, made of separate C₆H₆ONBr molecules whose atoms are bonded differently, lies 35 meV per atom below the crystal."]}, "run_times": {"this_property": ["HSE06 single point with band energies (30 atoms, 20 k-points, bands at 8 k-points): 23 s on 16 vCPUs (AMD EPYC).", "r²SCAN+rVV10 single point with independent-particle optics (30 atoms, 72 k-points, 36-point k-mesh for the optics, 123 bands, k·p interpolation between the k-points): 29 s on 16 vCPUs (AMD EPYC).", "r²SCAN+rVV10 single point with independent-particle optics (30 atoms, 72 k-points, 1 k-point for the optics, 47 empty bands): 22 s on 16 vCPUs (AMD EPYC).", "Together these used 20 vCPU-minutes."]}}